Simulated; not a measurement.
{"formula": "BaCa5Te6", "space_group": "C2/m", "property": "point defect", "of": {"defect": "interstitial Ca"}, "method": {"name": "DD-RSH-CAM supercell at one k-point, with the atoms held where r²SCAN+rVV10 left them after a search in PBEsol, and corrected for its size", "program": "VASP 6.6.1, with our DFT code for the band gap and the permittivities, and pydefect 0.10.1 for the correction"}, "notes": ["Charges from +2 to 0 were calculated, in a supercell of 48 atoms whose images lie 12.1 Å apart. There, at one mean-value k-point, away from Γ, VASP relaxed six defect structures with PBEsol, and then, with r²SCAN+rVV10, the best at each charge that the defect held. A relaxation stops, often at its first step in the second functional, once it is predicted to gain under 4 meV more in the first or 8 meV in the second, and that gain is counted. One that runs out of steps may have up to 50 meV left. The size correction (after Kumagai and Oba) uses a static permittivity of 11.7 to 12.0 by axis.", "Only its likeliest places were calculated, so a lower one may have been missed. Only the nearest neighbours are listed, so longer bonds may be left out.", "A shallow level's depth isn't the hybrid's own, since the model takes its mass and permittivity from the study in r²SCAN.", "The remaining notes are on the crystal's structure and ground state.", "The gap in r²SCAN+rVV10 is typically 20 to 30% too narrow, by our tests.", "With spin–orbit coupling a gap in r²SCAN+rVV10 is usually too narrow, so it needn't be nearer the real one than the gap without."], "caution": "Some of these results are doubtful; see the notes after them.", "values": {"host_band_gap_eV": 2.68, "stable_charges": [2, 1, 0], "further_charges_may_be_stable": true, "transition_levels": [{"charges": "+2/+1", "above_valence_band_eV": 2.54, "below_conduction_band_eV": 0.14, "kind": "shallow donor"}, {"charges": "+1/0", "above_valence_band_eV": 2.65, "below_conduction_band_eV": 0.04, "kind": "shallow donor"}]}, "structure": {"cell": {"a": 7.926, "b": 13.724, "c": 7.918, "beta": 109.57}, "sites": [["Ba", "2a", 0, 0, 0], ["Ca", "2d", 0, 0.5, 0.5], ["Ca", "4g", 0, 0.3323, 0], ["Ca", "4h", 0, 0.1632, 0.5], ["Te", "4i", 0.2622, 0, 0.7416], ["Te", "8j", 0.2391, 0.3257, 0.7414]], "relaxed_in": "r²SCAN+rVV10", "starting_structure": "a calculated one from the Alexandria database"}, "ground_state": {"method": "r²SCAN+rVV10", "program": "our DFT code", "energy_above_hull_meV_per_atom": 25, "magnetic_order": "none"}, "notes_on_the_results": {"notes": ["VASP then ran DD-RSH-CAM on two of the defect's structures and on the perfect cell, with the atoms held. Those are the states that were stable in r²SCAN or might become so, and the hybrid hasn't tested any other charge. The valence-band top is the perfect cell's highest level, moved by r²SCAN's step from its k-point to the true top, and the gap of 2.7 eV is DD-RSH-CAM's by our DFT code. These values leave out spin–orbit coupling, which narrows the ground state's gap by 0.26 eV. DD-RSH-CAM's share of exact exchange falls from 100% at short range to 17% at long range, which is the inverse of the crystal's electronic permittivity, and is half way between at 0.4 Å.", "As the Fermi level rises through the gap, the defect's charge goes from +2 to +1, then 0. (+2/+1) is shallow: no deeper state of its electron was found, and a hydrogen-like model with a calculated band mass of 0.37 free-electron masses binds it by roughly 0.14 eV. (+1/0) is shallow: no deeper state of its electron was found, and a hydrogen-like model with a calculated band mass of 0.37 free-electron masses binds it by roughly 0.036 eV. No negative state was found to be stable in the gap.", "Counting from the valence-band top, the study from r²SCAN+rVV10's energies, in HSE06's gap of 2.3 eV, has (+2/+1) shallow, about 0.14 eV from the conduction-band bottom by a hydrogen-like model; (+1/0) shallow, about 0.036 eV from the conduction-band bottom by a hydrogen-like model.", "At a charge of +2, it has 4 Te at 2.85 Å and 4 Ca at 3.26 to 3.30 Å.", "In DD-RSH-CAM some of the charge is in a band at a charge of +1, so that state is left out.", "No run was made at a negative charge, since the search stops where PBEsol shows no level of the defect's own for more electrons, so such a state isn't ruled out.", "These further numbers aren't settled. A state at a charge of +1 isn't counted, since some of the charge is in a band. If it is counted, then by DD-RSH-CAM's own states, at +2 and +1, (+2/+1) lies 0.34 eV below the conduction-band bottom. The energy of so spread an electron depends on the cell. At its one k-point, the perfect crystal's lowest empty level lies 0.42 eV above the conduction-band bottom, and the electron gains up to 0.26 eV by exchange with itself."], "on_the_method": {"known_error": "This sort of defect wasn't checked systematically, but donors' levels deeper than 0.1 eV were 0.4 eV from measured ones on average, and anion vacancies' 0.2 eV."}}, "run_times": {"this_property": ["Our DFT code, r²SCAN DFPT permittivity and Born charges with their ground state (12 atoms, 36 k-points, further k-points of its own for the field's response): 49 s on 16 vCPUs (AMD EPYC).", "Our DFT code, RPA@r²SCAN dielectric matrix at one q-point with its ground state (12 atoms, 1 k-point, 1,693 empty bands, 150 eV screening cutoff): 42 s on 16 vCPUs (Intel Xeon).", "Our DFT code, DD-RSH-CAM single point (12 atoms, 3×3×3 k-mesh): 2.4 min on 16 vCPUs (Intel Xeon).", "Our DFT code, DD-RSH-CAM's screened stand-in single point with band energies, 2 runs (12 atoms, 3×3×3 k-mesh): 3.0 min (bands at 1 k-point) and 3.1 min (bands at 3 k-points) on 16 vCPUs (Intel Xeon).", "Our DFT code, r²SCAN single point, 2 runs (12 atoms): 14 s (3×3×3 k-mesh) and 36 s (96 k-points) on 4 vCPUs (AMD EPYC).", "Our DFT code, r²SCAN single point with band energies, 2 runs (12 atoms, 3×3×3 k-mesh): 14 s (bands at 52 k-points) and 16 s (bands at 80 k-points) on 16 vCPUs (AMD EPYC).", "Our DFT code, r²SCAN single point with band energies (12 atoms, 3×3×3 k-mesh, bands at 26 k-points): 26 s on 4 vCPUs (AMD EPYC).", "Our DFT code, HSE06 single point with band energies, 2 runs (12 atoms, 3×3×3 k-mesh): 2.3 min (bands at 1 k-point) and 3.0 min (bands at 3 k-points) on 16 vCPUs (Intel Xeon).", "Our DFT code, r²SCAN single point with band energies (12 atoms, 60 k-points, bands at 4 k-points): 8 s on 4 vCPUs (AMD EPYC).", "Our DFT code, r²SCAN DFPT Γ-point phonons, permittivity and Born charges with their ground state (12 atoms, 36 k-points, further k-points of its own for the field's response): 2.3 min on 16 vCPUs (Intel Xeon).", "pydefect, finite-size charge corrections, 7 runs: 1 to 3 s each on 4 vCPUs (AMD EPYC), summing to 15 s.", "Its runs, timed or not, include those on the perfect crystal, and the semilocal search for the defect's structures."]}}